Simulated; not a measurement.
{"series": "A free film of wurtzite (P6₃mc) AlN with (10-10) faces, 6 layers of cations thick, in a 3×2 cell, at its crystal's own lattice, bare, doped with 1 × (a dopant's neutral group) in the cell", "what_changes": "the dopant", "about": "These values are gathered from the members' own records, and the series may have further members that aren't given here. A pair of members is compared in the methods that have both. The methods disagree on it if two put it in opposite orders, each by more than any stated margin, and it's otherwise too close to tell if one is within that margin. Signs are counted likewise. A percentage is null where the mean size is within the margin. Agreement between methods doesn't show that they're right.", "quantities": [{"quantity": "the segregation energy from the middle to the top layer, in eV for each atom of the first-named dopant", "methods_and_checks": ["Single points, in VASP unless another code is named, on r²SCAN+rVV10 structures that the learned potential PET-MAD searched, at 0 K with static nuclei. One-shot HSE06 is HSE06's energy and levels on r²SCAN+rVV10's orbitals, without self-consistency. Each member is in the lowest form that was found to keep its phase and its dopants' depth, and their sites in those needn't be alike. r²SCAN+rVV10's segregation energies, against 4 estimated from annealed surfaces (Y in ZrO2 and Al2O3, Ca in MgO and Mg in Al2O3): 143% off on average (our mark is 50%), and 3 are too large in size; 4 of 4 have the right sign. This missed our marks. Their trends across dopants, and the solution energies, are unchecked. A search with twice the effort, from another seed, found a lower form, by over 0.05 eV a cell, in 3 of 35 of the dopants' depths that keep their phase. The largest gain was 1.05 eV a cell, or 70% of their mean solution energy."], "members": [{"member": "1 Ga for Al", "r²SCAN+rVV10": -0.337, "r²SCAN": -0.361, "PBEsol": -0.37, "LDA": -0.329, "one-shot HSE06": -0.361}, {"member": "1 In for Al", "r²SCAN+rVV10": -0.726, "r²SCAN": -0.756, "PBEsol": -0.693, "LDA": -0.618, "one-shot HSE06": -0.693}, {"member": "1 La for Al", "r²SCAN+rVV10": -4.327, "r²SCAN": -4.376, "PBEsol": -3.921, "LDA": -3.816, "one-shot HSE06": -4.223}, {"member": "1 Lu for Al", "r²SCAN+rVV10": -1.612, "r²SCAN": -1.63, "PBEsol": -1.548, "LDA": -1.457, "one-shot HSE06": -1.654}, {"member": "1 Sc for Al", "r²SCAN+rVV10": -1.14, "r²SCAN": -1.144, "PBEsol": -1.07, "LDA": -1.008, "one-shot HSE06": -1.085}, {"member": "1 Y for Al", "r²SCAN+rVV10": -2.35, "r²SCAN": -2.362, "PBEsol": -2.137, "LDA": -2.059, "one-shot HSE06": -2.271}], "agreement": {"margin": 0.03, "all methods": {"on_each_member's_sign": {"agree": 6, "disagree": 0}, "on_each_pair's_order": {"agree": 15, "disagree": 0}}, "r²SCAN against r²SCAN+rVV10": {"on_each_member's_sign": {"agree": 6, "disagree": 0}, "on_each_pair's_order": {"agree": 15, "disagree": 0}, "mean_difference": -0.0228, "mean_absolute_difference_as_percent_of_the_mean_size": 1.3, "mean_absolute_difference_in_changes_between_members_as_percent_of_their_mean_size": 1.1}, "PBEsol against r²SCAN+rVV10": {"on_each_member's_sign": {"agree": 6, "disagree": 0}, "on_each_pair's_order": {"agree": 15, "disagree": 0}, "mean_difference": 0.126, "mean_absolute_difference_as_percent_of_the_mean_size": 7.8, "mean_absolute_difference_in_changes_between_members_as_percent_of_their_mean_size": 10.8}, "LDA against r²SCAN+rVV10": {"on_each_member's_sign": {"agree": 6, "disagree": 0}, "on_each_pair's_order": {"agree": 15, "disagree": 0}, "mean_difference": 0.201, "mean_absolute_difference_as_percent_of_the_mean_size": 11.5, "mean_absolute_difference_in_changes_between_members_as_percent_of_their_mean_size": 12.2}, "one-shot HSE06 against r²SCAN+rVV10": {"on_each_member's_sign": {"agree": 6, "disagree": 0}, "on_each_pair's_order": {"agree": 15, "disagree": 0}, "mean_difference": 0.0342, "mean_absolute_difference_as_percent_of_the_mean_size": 3.2, "mean_absolute_difference_in_changes_between_members_as_percent_of_their_mean_size": 4.2}}}, {"quantity": "the segregation energy from the middle to the second layer, in eV for each atom of the first-named dopant", "methods_and_checks": ["Single points, in VASP unless another code is named, on r²SCAN+rVV10 structures that the learned potential PET-MAD searched, at 0 K with static nuclei. One-shot HSE06 is HSE06's energy and levels on r²SCAN+rVV10's orbitals, without self-consistency. Each member is in the lowest form that was found to keep its phase and its dopants' depth, and their sites in those needn't be alike. r²SCAN+rVV10's segregation energies, against 4 estimated from annealed surfaces (Y in ZrO2 and Al2O3, Ca in MgO and Mg in Al2O3): 143% off on average (our mark is 50%), and 3 are too large in size; 4 of 4 have the right sign. This missed our marks. Their trends across dopants, and the solution energies, are unchecked. A search with twice the effort, from another seed, found a lower form, by over 0.05 eV a cell, in 3 of 35 of the dopants' depths that keep their phase. The largest gain was 1.05 eV a cell, or 70% of their mean solution energy."], "members": [{"member": "1 Ga for Al", "r²SCAN+rVV10": -0.037, "r²SCAN": -0.039, "PBEsol": -0.027, "LDA": -0.027, "one-shot HSE06": -0.03}, {"member": "1 In for Al", "r²SCAN+rVV10": -0.135, "r²SCAN": -0.14, "PBEsol": -0.113, "LDA": -0.109, "one-shot HSE06": -0.121}, {"member": "1 La for Al", "r²SCAN+rVV10": -0.849, "r²SCAN": -0.895, "PBEsol": -0.72, "LDA": -0.584, "one-shot HSE06": -0.796}, {"member": "1 Lu for Al", "r²SCAN+rVV10": -0.259, "r²SCAN": -0.263, "PBEsol": -0.237, "LDA": -0.219, "one-shot HSE06": -0.244}, {"member": "1 Sc for Al", "r²SCAN+rVV10": -0.143, "r²SCAN": -0.143, "PBEsol": -0.117, "LDA": -0.109, "one-shot HSE06": -0.118}, {"member": "1 Y for Al", "r²SCAN+rVV10": -0.382, "r²SCAN": -0.385, "PBEsol": -0.329, "LDA": -0.31, "one-shot HSE06": -0.344}], "agreement": {"margin": 0.03, "all methods": {"on_each_member's_sign": {"agree": 5, "disagree": 0, "too_close_to_tell": 1}, "on_each_pair's_order": {"agree": 14, "disagree": 0, "too_close_to_tell": 1}}, "r²SCAN against r²SCAN+rVV10": {"on_each_member's_sign": {"agree": 6, "disagree": 0}, "on_each_pair's_order": {"agree": 14, "disagree": 0, "too_close_to_tell": 1}, "mean_difference": -0.01, "mean_absolute_difference_as_percent_of_the_mean_size": 3.3, "mean_absolute_difference_in_changes_between_members_as_percent_of_their_mean_size": 4.9}, "PBEsol against r²SCAN+rVV10": {"on_each_member's_sign": {"agree": 5, "disagree": 0, "too_close_to_tell": 1}, "on_each_pair's_order": {"agree": 14, "disagree": 0, "too_close_to_tell": 1}, "mean_difference": 0.0437, "mean_absolute_difference_as_percent_of_the_mean_size": 14.5, "mean_absolute_difference_in_changes_between_members_as_percent_of_their_mean_size": 14.1}, "LDA against r²SCAN+rVV10": {"on_each_member's_sign": {"agree": 5, "disagree": 0, "too_close_to_tell": 1}, "on_each_pair's_order": {"agree": 14, "disagree": 0, "too_close_to_tell": 1}, "mean_difference": 0.0745, "mean_absolute_difference_as_percent_of_the_mean_size": 24.8, "mean_absolute_difference_in_changes_between_members_as_percent_of_their_mean_size": 28.9}, "one-shot HSE06 against r²SCAN+rVV10": {"on_each_member's_sign": {"agree": 5, "disagree": 0, "too_close_to_tell": 1}, "on_each_pair's_order": {"agree": 14, "disagree": 0, "too_close_to_tell": 1}, "mean_difference": 0.0253, "mean_absolute_difference_as_percent_of_the_mean_size": 8.4, "mean_absolute_difference_in_changes_between_members_as_percent_of_their_mean_size": 6.3}}}, {"quantity": "the segregation energy from the second to the top layer, in eV for each atom of the first-named dopant", "methods_and_checks": ["Single points, in VASP unless another code is named, on r²SCAN+rVV10 structures that the learned potential PET-MAD searched, at 0 K with static nuclei. One-shot HSE06 is HSE06's energy and levels on r²SCAN+rVV10's orbitals, without self-consistency. Each member is in the lowest form that was found to keep its phase and its dopants' depth, and their sites in those needn't be alike. r²SCAN+rVV10's segregation energies, against 4 estimated from annealed surfaces (Y in ZrO2 and Al2O3, Ca in MgO and Mg in Al2O3): 143% off on average (our mark is 50%), and 3 are too large in size; 4 of 4 have the right sign. This missed our marks. Their trends across dopants, and the solution energies, are unchecked. A search with twice the effort, from another seed, found a lower form, by over 0.05 eV a cell, in 3 of 35 of the dopants' depths that keep their phase. The largest gain was 1.05 eV a cell, or 70% of their mean solution energy."], "members": [{"member": "1 Ga for Al", "r²SCAN+rVV10": -0.3, "r²SCAN": -0.323, "PBEsol": -0.342, "LDA": -0.302, "one-shot HSE06": -0.331}, {"member": "1 In for Al", "r²SCAN+rVV10": -0.591, "r²SCAN": -0.616, "PBEsol": -0.579, "LDA": -0.508, "one-shot HSE06": -0.572}, {"member": "1 La for Al", "r²SCAN+rVV10": -3.478, "r²SCAN": -3.482, "PBEsol": -3.201, "LDA": -3.231, "one-shot HSE06": -3.427}, {"member": "1 Lu for Al", "r²SCAN+rVV10": -1.353, "r²SCAN": -1.367, "PBEsol": -1.311, "LDA": -1.237, "one-shot HSE06": -1.409}, {"member": "1 Sc for Al", "r²SCAN+rVV10": -0.997, "r²SCAN": -1.001, "PBEsol": -0.953, "LDA": -0.898, "one-shot HSE06": -0.967}, {"member": "1 Y for Al", "r²SCAN+rVV10": -1.968, "r²SCAN": -1.977, "PBEsol": -1.808, "LDA": -1.749, "one-shot HSE06": -1.928}], "agreement": {"margin": 0.03, "all methods": {"on_each_member's_sign": {"agree": 6, "disagree": 0}, "on_each_pair's_order": {"agree": 15, "disagree": 0}}, "r²SCAN against r²SCAN+rVV10": {"on_each_member's_sign": {"agree": 6, "disagree": 0}, "on_each_pair's_order": {"agree": 15, "disagree": 0}, "mean_difference": -0.0132, "mean_absolute_difference_as_percent_of_the_mean_size": 0.9, "mean_absolute_difference_in_changes_between_members_as_percent_of_their_mean_size": 0.8}, "PBEsol against r²SCAN+rVV10": {"on_each_member's_sign": {"agree": 6, "disagree": 0}, "on_each_pair's_order": {"agree": 15, "disagree": 0}, "mean_difference": 0.0822, "mean_absolute_difference_as_percent_of_the_mean_size": 6.6, "mean_absolute_difference_in_changes_between_members_as_percent_of_their_mean_size": 10.0}, "LDA against r²SCAN+rVV10": {"on_each_member's_sign": {"agree": 6, "disagree": 0}, "on_each_pair's_order": {"agree": 15, "disagree": 0}, "mean_difference": 0.127, "mean_absolute_difference_as_percent_of_the_mean_size": 8.8, "mean_absolute_difference_in_changes_between_members_as_percent_of_their_mean_size": 8.2}, "one-shot HSE06 against r²SCAN+rVV10": {"on_each_member's_sign": {"agree": 6, "disagree": 0}, "on_each_pair's_order": {"agree": 15, "disagree": 0}, "mean_difference": 0.00883, "mean_absolute_difference_as_percent_of_the_mean_size": 2.6, "mean_absolute_difference_in_changes_between_members_as_percent_of_their_mean_size": 3.7}}}, {"quantity": "the solution energy in the middle, against the dopants' and the host's own compounds, in eV for each atom of the first-named dopant", "methods_and_checks": ["Single points, in VASP unless another code is named, on r²SCAN+rVV10 structures that the learned potential PET-MAD searched, at 0 K with static nuclei. One-shot HSE06 is HSE06's energy and levels on r²SCAN+rVV10's orbitals, without self-consistency. Each member is in the lowest form that was found to keep its phase and its dopants' depth, and their sites in those needn't be alike. r²SCAN+rVV10's segregation energies, against 4 estimated from annealed surfaces (Y in ZrO2 and Al2O3, Ca in MgO and Mg in Al2O3): 143% off on average (our mark is 50%), and 3 are too large in size; 4 of 4 have the right sign. This missed our marks. Their trends across dopants, and the solution energies, are unchecked. A search with twice the effort, from another seed, found a lower form, by over 0.05 eV a cell, in 3 of 35 of the dopants' depths that keep their phase. The largest gain was 1.05 eV a cell, or 70% of their mean solution energy."], "members": [{"member": "1 Ga for Al", "r²SCAN+rVV10": 0.042, "r²SCAN": 0.046, "PBEsol": 0.056, "LDA": 0.025, "one-shot HSE06": 0.042}, {"member": "1 In for Al", "r²SCAN+rVV10": 0.617, "r²SCAN": 0.659, "PBEsol": 0.588, "LDA": 0.473, "one-shot HSE06": 0.623}, {"member": "1 La for Al", "r²SCAN+rVV10": 3.036, "r²SCAN": 3.065, "PBEsol": 2.692, "LDA": 2.563, "one-shot HSE06": 2.955}, {"member": "1 Lu for Al", "r²SCAN+rVV10": 1.711, "r²SCAN": 1.681, "PBEsol": 1.646, "LDA": 1.598, "one-shot HSE06": 1.705}, {"member": "1 Sc for Al", "r²SCAN+rVV10": 1.288, "r²SCAN": 1.247, "PBEsol": 1.248, "LDA": 1.251, "one-shot HSE06": 1.237}, {"member": "1 Y for Al", "r²SCAN+rVV10": 2.171, "r²SCAN": 2.156, "PBEsol": 1.982, "LDA": 1.923, "one-shot HSE06": 2.087}], "agreement": {"margin": 0.03, "all methods": {"on_each_member's_sign": {"agree": 5, "disagree": 0, "too_close_to_tell": 1}, "on_each_pair's_order": {"agree": 15, "disagree": 0}}, "r²SCAN against r²SCAN+rVV10": {"on_each_member's_sign": {"agree": 6, "disagree": 0}, "on_each_pair's_order": {"agree": 15, "disagree": 0}, "mean_difference": -0.00183, "mean_absolute_difference_as_percent_of_the_mean_size": 1.8, "mean_absolute_difference_in_changes_between_members_as_percent_of_their_mean_size": 3.0}, "PBEsol against r²SCAN+rVV10": {"on_each_member's_sign": {"agree": 6, "disagree": 0}, "on_each_pair's_order": {"agree": 15, "disagree": 0}, "mean_difference": -0.109, "mean_absolute_difference_as_percent_of_the_mean_size": 7.7, "mean_absolute_difference_in_changes_between_members_as_percent_of_their_mean_size": 11.4}, "LDA against r²SCAN+rVV10": {"on_each_member's_sign": {"agree": 5, "disagree": 0, "too_close_to_tell": 1}, "on_each_pair's_order": {"agree": 15, "disagree": 0}, "mean_difference": -0.172, "mean_absolute_difference_as_percent_of_the_mean_size": 11.6, "mean_absolute_difference_in_changes_between_members_as_percent_of_their_mean_size": 14.7}, "one-shot HSE06 against r²SCAN+rVV10": {"on_each_member's_sign": {"agree": 6, "disagree": 0}, "on_each_pair's_order": {"agree": 15, "disagree": 0}, "mean_difference": -0.036, "mean_absolute_difference_as_percent_of_the_mean_size": 2.6, "mean_absolute_difference_in_changes_between_members_as_percent_of_their_mean_size": 3.7}}}, {"quantity": "the solution energy in the top layer, against the dopants' and the host's own compounds, in eV for each atom of the first-named dopant", "methods_and_checks": ["Single points, in VASP unless another code is named, on r²SCAN+rVV10 structures that the learned potential PET-MAD searched, at 0 K with static nuclei. One-shot HSE06 is HSE06's energy and levels on r²SCAN+rVV10's orbitals, without self-consistency. Each member is in the lowest form that was found to keep its phase and its dopants' depth, and their sites in those needn't be alike. r²SCAN+rVV10's segregation energies, against 4 estimated from annealed surfaces (Y in ZrO2 and Al2O3, Ca in MgO and Mg in Al2O3): 143% off on average (our mark is 50%), and 3 are too large in size; 4 of 4 have the right sign. This missed our marks. Their trends across dopants, and the solution energies, are unchecked. A search with twice the effort, from another seed, found a lower form, by over 0.05 eV a cell, in 3 of 35 of the dopants' depths that keep their phase. The largest gain was 1.05 eV a cell, or 70% of their mean solution energy."], "members": [{"member": "1 Ga for Al", "r²SCAN+rVV10": -0.295, "r²SCAN": -0.316, "PBEsol": -0.314, "LDA": -0.304, "one-shot HSE06": -0.319}, {"member": "1 In for Al", "r²SCAN+rVV10": -0.109, "r²SCAN": -0.097, "PBEsol": -0.104, "LDA": -0.145, "one-shot HSE06": -0.07}, {"member": "1 La for Al", "r²SCAN+rVV10": -1.291, "r²SCAN": -1.311, "PBEsol": -1.229, "LDA": -1.253, "one-shot HSE06": -1.268}, {"member": "1 Lu for Al", "r²SCAN+rVV10": 0.098, "r²SCAN": 0.05, "PBEsol": 0.098, "LDA": 0.142, "one-shot HSE06": 0.052}, {"member": "1 Sc for Al", "r²SCAN+rVV10": 0.148, "r²SCAN": 0.103, "PBEsol": 0.178, "LDA": 0.244, "one-shot HSE06": 0.151}, {"member": "1 Y for Al", "r²SCAN+rVV10": -0.179, "r²SCAN": -0.206, "PBEsol": -0.155, "LDA": -0.136, "one-shot HSE06": -0.185}], "agreement": {"margin": 0.03, "all methods": {"on_each_member's_sign": {"agree": 6, "disagree": 0}, "on_each_pair's_order": {"agree": 14, "disagree": 0, "too_close_to_tell": 1}}, "r²SCAN against r²SCAN+rVV10": {"on_each_member's_sign": {"agree": 6, "disagree": 0}, "on_each_pair's_order": {"agree": 15, "disagree": 0}, "mean_difference": -0.0248, "mean_absolute_difference_as_percent_of_the_mean_size": 8.2, "mean_absolute_difference_in_changes_between_members_as_percent_of_their_mean_size": 4.5}, "PBEsol against r²SCAN+rVV10": {"on_each_member's_sign": {"agree": 6, "disagree": 0}, "on_each_pair's_order": {"agree": 15, "disagree": 0}, "mean_difference": 0.017, "mean_absolute_difference_as_percent_of_the_mean_size": 6.6, "mean_absolute_difference_in_changes_between_members_as_percent_of_their_mean_size": 6.1}, "LDA against r²SCAN+rVV10": {"on_each_member's_sign": {"agree": 6, "disagree": 0}, "on_each_pair's_order": {"agree": 14, "disagree": 0, "too_close_to_tell": 1}, "mean_difference": 0.0293, "mean_absolute_difference_as_percent_of_the_mean_size": 12.5, "mean_absolute_difference_in_changes_between_members_as_percent_of_their_mean_size": 9.8}, "one-shot HSE06 against r²SCAN+rVV10": {"on_each_member's_sign": {"agree": 6, "disagree": 0}, "on_each_pair's_order": {"agree": 15, "disagree": 0}, "mean_difference": -0.00183, "mean_absolute_difference_as_percent_of_the_mean_size": 6.7, "mean_absolute_difference_in_changes_between_members_as_percent_of_their_mean_size": 6.8}}}, {"quantity": "the change in the top's vacuum level over the bottom's, with the dopants in the top layer, in eV", "methods_and_checks": ["Single points, in VASP unless another code is named, on r²SCAN+rVV10 structures that the learned potential PET-MAD searched, at 0 K with static nuclei. One-shot HSE06 is HSE06's energy and levels on r²SCAN+rVV10's orbitals, without self-consistency. Each member is in the lowest form that was found to keep its phase and its dopants' depth, and their sites in those needn't be alike. It hasn't been checked against measurements. A search with twice the effort, from another seed, found a lower form, by over 0.05 eV a cell, in 3 of 35 of the dopants' depths that keep their phase. The largest gain was 1.05 eV a cell, or 70% of their mean solution energy. A doped film often has several nearly tied forms, and which is lowest can change the vacuum's step by 1 eV, or as much as its whole size."], "members": [{"member": "1 Ga for Al", "r²SCAN+rVV10": 0.04, "r²SCAN": 0.04, "PBEsol": 0.04, "LDA": 0.04}, {"member": "1 In for Al", "r²SCAN+rVV10": -0.17, "r²SCAN": -0.17, "PBEsol": -0.14, "LDA": -0.13}, {"member": "1 La for Al", "r²SCAN+rVV10": -1.1, "r²SCAN": -1.11, "PBEsol": -1.04, "LDA": -1.04}, {"member": "1 Lu for Al", "r²SCAN+rVV10": -0.72, "r²SCAN": -0.73, "PBEsol": -0.69, "LDA": -0.68}, {"member": "1 Sc for Al", "r²SCAN+rVV10": -0.57, "r²SCAN": -0.58, "PBEsol": -0.55, "LDA": -0.54}, {"member": "1 Y for Al", "r²SCAN+rVV10": -0.88, "r²SCAN": -0.88, "PBEsol": -0.83, "LDA": -0.82}], "agreement": {"margin": 0.05, "all methods": {"on_each_member's_sign": {"agree": 5, "disagree": 0, "too_close_to_tell": 1}, "on_each_pair's_order": {"agree": 15, "disagree": 0}}, "r²SCAN against r²SCAN+rVV10": {"on_each_member's_sign": {"agree": 5, "disagree": 0, "too_close_to_tell": 1}, "on_each_pair's_order": {"agree": 15, "disagree": 0}, "mean_difference": -0.005, "mean_absolute_difference_as_percent_of_the_mean_size": 0.9, "mean_absolute_difference_in_changes_between_members_as_percent_of_their_mean_size": 1.1}, "PBEsol against r²SCAN+rVV10": {"on_each_member's_sign": {"agree": 5, "disagree": 0, "too_close_to_tell": 1}, "on_each_pair's_order": {"agree": 15, "disagree": 0}, "mean_difference": 0.0317, "mean_absolute_difference_as_percent_of_the_mean_size": 5.5, "mean_absolute_difference_in_changes_between_members_as_percent_of_their_mean_size": 4.9}, "LDA against r²SCAN+rVV10": {"on_each_member's_sign": {"agree": 5, "disagree": 0, "too_close_to_tell": 1}, "on_each_pair's_order": {"agree": 15, "disagree": 0}, "mean_difference": 0.0383, "mean_absolute_difference_as_percent_of_the_mean_size": 6.6, "mean_absolute_difference_in_changes_between_members_as_percent_of_their_mean_size": 4.9}}}]}